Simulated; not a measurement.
{"material": "amorphous Si₄O₅N₂", "defect": "interstitial Cu", "method": "These results are calculated by density functional theory, in the hybrid HSE06 unless a key names another functional. The film is modelled by 6 periodic cells, with no surface, which were chosen from 32 for a low energy, a wide gap and few dangling bonds. First learned NEP potentials quenched them from the melt at about 4 K/ps and a chosen density, with springs against gas molecules, and the learned PET-MAD-S 1.6 annealed those. r²SCAN then aged each by keeping whichever of over 100 local disturbances lowered it, and r²SCAN+rVV10 relaxed it to zero stress. Plain r²SCAN then relaxed its atoms once more. Each site is a random hollow of a cell. The film only relaxes about the defect, and isn't melted or annealed with it, so an impurity that was there during growth may be bonded otherwise. The search can move the defect by a bond or more, and to another place at each charge. Our plane-wave PAW DFT code relaxed each charge at fixed volume and spin, first in r²SCAN (500 eV) from distorted starts and from the neighbouring charges' structures, and then in HSE06 (450 eV) from the best of those, at the k-point (¼, ¼, ¼), with Γ too for the band edges. Spin–orbit coupling and zero-point motion are left out. Charged cells have Kumagai and Oba's correction, and vertical levels that of Gake et al., both in our own code, with the film's dielectric constants from perturbation theory in r²SCAN, at Γ in one to three of its cells.", "known_error": "In our tests, mostly on vacancies, H and main-group guests in oxides and nitrides, a site's thermodynamic level in HSE06 moved by 0.05 eV in VASP at the same structures (root mean square), by 0.2 in a cell four times as large, and by 0.2 with 60% more starts, which moved a mean of six sites by 0.1. Most hardly moved, and a few by 1 eV or more. Those starts moved HSE06's vertical levels by 0.4 eV, and formation energies in both HSE06 and r²SCAN by 0.2, apart from two sites in Si₃N₄. Where we compared them, HSE06's gaps of such cells lay from about 1.5 eV under measured ones (SiO₂ and AlN) to about 1 over (Nb₂O₅), so whether a level near an edge is in a real film's gap isn't settled.", "check_against_measurements": "We found no measured level of an identified defect in an amorphous nitride. In HSE06, eleven vertical levels in amorphous oxides were 0.9 eV from measured absorption, photoemission and detrapping energies (root mean square), which misses our bar of 0.6, though an absorption also has the attraction that these leave out. The error in a change was 1.2 eV, against 2.1 for predicting none. HSE06's thermodynamic levels in two silicate glasses failed against redox potentials in melts: under 80% of pairs were in order, and changes were worse than predicting none. A melt compensates each charge and these cells don't, and the errors follow the defect's charge, by about 1 eV for each unit.", "warnings": ["Some of these results are doubtful; see the notes after them."], "definitions": "A level is the Fermi level at which two relaxed charges are equal in energy, whatever barrier lies between them. A vertical level keeps the atoms of its first charge, and has no attraction between electron and hole. Each method's edges are its own highest filled and lowest empty levels of the same cell with nothing added. They can be tail states, and they and the film's own traps can lie on the miscoordinated atoms that a fast quench leaves. U is the level at which a charge gains an electron less that at which it loses one. It is given only at sites where every carrier is on or beside the defect, and the spin on the Cu changes in both steps with no bond between anions made or broken, so its mean needn't be the difference of the mean levels. A carrier counts as spread if under about half of it lies in a sphere of 15 atoms' volume. So small a cell can't hold a shallow, hydrogen-like state. A state with no unpaired electron is spin-restricted. Each method has its own state of each charge, which is the lowest that it found, except that one with a spread carrier has to be 0.7 eV lower to count, and one with a carrier trapped elsewhere 0.5 eV. Charges that weren't tried can be lower, as the film itself can trap further carriers. A bond is any contact within 0.45 Å of the covalent radii's sum that no third atom bridges at over 80°. Formation energies have the Fermi level at the method's own valence edge, and exchange atoms with fcc Cu. They leave out what the glass itself gained, where undoing the defect shows a gain. If the Cu held all the change, its formal valence would be the charge. An atom's spin or share is that in its Voronoi cell.", "charges_tried": ["+2", "+1", "0", "−1"], "charges_left_out_as_too_large_for_the_cell": ["+3"], "site": "6 of 6", "place_angstrom": [9.82, 5.54, 8.88], "the_host_cells_atoms_by_number_of_bonds_in_r2scan": {"N": {"2": 1, "3": 19}, "O": {"2": 50}, "Si": {"3": 1, "4": 39}}, "structure_before_relaxing_made_from_the_r2scan_host": {"lattice_angstrom": [[11.639, 0.125, -0.219], [0.125, 11.409, -0.137], [-0.219, -0.137, 11.221]], "positions_angstrom": {"N1": [8.12, 10.41, 4.03], "N2": [9.36, 0.56, 6.52], "N3": [5.11, 6.68, 9.82], "N4": [4.92, 9.62, 1.82], "N5": [10.39, 4.58, 4.05], "N6": [7.69, 3.04, 0.42], "N7": [8.94, 5.2, 1.93], "N8": [-0.1, 7.8, 9.24], "N9": [3.77, 2.01, 8.81], "N10": [6.03, 2.82, 7.15], "N11": [2.62, 10.43, 1.35], "N12": [6.72, 1.04, 2.52], "N13": [0.15, 7.5, 0.45], "N14": [10.82, 1.34, 8.37], "N15": [5.14, 2.8, 1.83], "N16": [5.77, 8.65, 4.25], "N17": [9.09, 8.79, 10.3], "N18": [6.52, 9.17, 8.76], "N19": [7.24, 10.09, 6.27], "N20": [10.32, 3.21, 6.05], "O21": [1.63, 0.79, 9.92], "O22": [9.0, 10.52, 8.47], "O23": [10.14, 2.74, 1.54], "O24": [1.78, 6.83, 2.58], "O25": [3.99, 0.15, 11.02], "O26": [11.39, 1.98, 3.76], "O27": [6.8, 8.66, 0.02], "O28": [10.94, 6.97, 2.81], "O29": [6.47, 1.94, 9.36], "O30": [1.51, 8.33, 7.02], "O31": [6.81, 4.61, 9.1], "O32": [7.72, 3.83, 5.15], "O33": [6.71, 7.11, 2.31], "O34": [9.65, 4.24, 10.77], "O35": [1.25, 3.5, 5.06], "O36": [3.26, 4.7, 9.05], "O37": [4.26, 7.05, 2.67], "O38": [3.21, 3.71, 6.64], "O39": [8.88, 7.87, 1.41], "O40": [0.13, 2.66, 10.81], "O41": [3.54, 6.96, 7.78], "O42": [3.2, 2.75, 0.05], "O43": [8.24, 10.43, 1.23], "O44": [1.72, 5.82, 6.23], "O45": [9.09, 5.71, 6.29], "O46": [4.17, 9.08, 10.32], "O47": [1.31, 2.94, 8.44], "O48": [11.62, 4.85, 1.42], "O49": [5.34, 0.11, 7.84], "O50": [7.44, 6.06, 0.03], "O51": [4.67, 9.39, 6.62], "O52": [8.29, 7.85, 5.11], "O53": [3.16, 5.06, 4.18], "O54": [0.12, 10.09, -0.1], "O55": [5.31, 2.63, 4.48], "O56": [4.01, 0.62, 3.23], "O57": [0.45, 9.22, 2.4], "O58": [0.14, 0.42, 1.9], "O59": [3.25, 4.86, 1.61], "O60": [8.62, 7.87, 7.78], "O61": [3.39, 7.6, 5.29], "O62": [9.38, 0.69, 2.84], "O63": [10.71, 7.83, 6.32], "O64": [7.2, 1.27, 5.3], "O65": [5.22, 4.52, -0.13], "O66": [11.38, 10.12, 7.49], "O67": [0.38, 5.12, 10.25], "O68": [3.37, 9.87, 4.19], "O69": [2.34, 6.84, 10.17], "O70": [8.63, 2.96, 8.0], "Si71": [11.46, 4.39, -0.17], "Si72": [0.51, 1.89, 9.44], "Si73": [4.17, 3.78, 0.84], "Si74": [3.1, 5.95, 2.8], "Si75": [10.68, 1.49, 2.4], "Si76": [2.38, 4.53, 5.5], "Si77": [6.56, 2.73, 5.54], "Si78": [10.83, 8.68, 10.42], "Si79": [4.06, 10.2, 0.36], "Si80": [3.13, 1.33, 10.28], "Si81": [7.97, 6.51, 1.48], "Si82": [9.78, 2.12, 7.2], "Si83": [5.96, 10.03, 7.37], "Si84": [7.32, 9.12, 4.83], "Si85": [7.12, 3.17, 8.47], "Si86": [9.25, 4.4, 5.37], "Si87": [10.52, 5.41, 2.57], "Si88": [3.54, 6.28, 9.24], "Si89": [11.34, 3.29, 4.67], "Si90": [5.46, 8.11, 2.62], "Si91": [0.43, 7.6, 2.13], "Si92": [8.14, 11.36, 5.52], "Si93": [6.05, 5.34, 10.33], "Si94": [9.06, 3.79, 0.85], "Si95": [4.32, 8.9, 5.12], "Si96": [8.29, 9.09, 8.79], "Si97": [2.52, 7.18, 6.57], "Si98": [2.87, 3.36, 8.21], "Si99": [8.32, 9.03, 0.45], "Si100": [0.73, 6.69, 10.3], "Si101": [0.03, 8.41, 7.64], "Si102": [8.13, 11.3, 2.59], "Si103": [9.18, 7.32, 6.36], "Si104": [0.88, 10.41, 1.33], "Si105": [5.59, 8.34, 9.97], "Si106": [10.26, 11.23, 7.73], "Si107": [6.69, 2.3, 1.39], "Si108": [5.2, 1.7, 3.16], "Si109": [5.31, 1.65, 8.22], "Si110": [3.7, 10.49, 2.74], "Cu111": [9.82, 5.54, 8.88]}}, "gap_in_hse06_ev": 5.7, "gap_in_r2scan_ev": 4.69, "levels": [{"charges": "+2/+1", "above_valence_edge_in_hse06_ev": 0.08, "below_conduction_edge_in_hse06_ev": 5.62, "above_valence_edge_in_r2scan_ev": -0.4}, {"charges": "+1/0", "above_valence_edge_in_hse06_ev": 3.57, "below_conduction_edge_in_hse06_ev": 2.13, "above_valence_edge_in_r2scan_ev": 2.85, "notes_on_hse06": ["Here a carrier lies mainly on the film's atoms beyond the defect's first neighbours at charge 0, in a trap that the film has anyway or that the defect made."]}, {"charges": "0/−1", "above_valence_edge_in_hse06_ev": 4.49, "below_conduction_edge_in_hse06_ev": 1.21, "above_valence_edge_in_r2scan_ev": 3.91, "notes_on_hse06": ["Here a carrier lies mainly on the film's atoms beyond the defect's first neighbours at charge 0 and −1, in a trap that the film has anyway or that the defect made."]}], "vertical_levels": [{"from_charge": "+2", "to_charge": "+1", "above_valence_edge_in_hse06_ev": 1.25, "below_conduction_edge_in_hse06_ev": 4.45}, {"from_charge": "+1", "to_charge": "+2", "above_valence_edge_in_hse06_ev": -0.87, "below_conduction_edge_in_hse06_ev": 6.57, "notes_on_hse06": ["Here it lies within the valence band."]}], "states_in_hse06": [{"charge": "+2", "unpaired_electrons": 1, "carriers": "on or beside the defect", "lowest_of_the_charges_tried_at_fermi_levels": "below 0.08 eV", "formation_energy_in_r2scan_ev": 0.37, "correction_included_in_hse06_ev": 1.69, "bonds_of_the_added_Cu": "O at 2.00, N at 2.10, O at 2.13, N at 2.27 Å", "atoms_with_most_spin": [{"atom": "Cu111", "spin": 0.69}, {"atom": "N13", "spin": 0.1, "from_the_added_atom_angstrom": 2.3, "bonds": "Si at 1.76, Si at 1.78, Si at 1.78, Cu at 2.27 Å"}], "unpaired_electrons_tried_in_either_method": [1], "starts": {"HSE06": 1, "r²SCAN": 20}, "largest_force_ev_per_angstrom": 0.039, "relaxed_positions_of_atoms_that_moved_over_0.15_angstrom": {"N13": [-0.08, 7.37, 0.37], "N17": [9.05, 8.5, 10.32], "O22": [9.13, 10.37, 8.63], "O24": [1.71, 6.78, 2.43], "O33": [6.52, 7.01, 2.23], "O34": [9.67, 4.5, 10.84], "O37": [4.13, 7.12, 2.74], "O39": [8.76, 7.87, 1.52], "O50": [7.58, 6.14, -0.04], "Cu111": [9.38, 6.46, 10.69]}}, {"charge": "+1", "unpaired_electrons": 0, "carriers": "on or beside the defect", "lowest_of_the_charges_tried_at_fermi_levels": "above 0.08 eV and below 3.57 eV", "formation_energy_in_r2scan_ev": -0.03, "correction_included_in_hse06_ev": 0.51, "bonds_of_the_added_Cu": "O at 2.12, N at 2.19, O at 2.24 Å", "other_minima": [{"uncorrected_energy_over_this_in_hse06_ev": 0.06, "unpaired_electrons": 0}], "unpaired_electrons_tried_in_either_method": [0, 2], "starts": {"HSE06": 2, "r²SCAN": 17}, "largest_force_ev_per_angstrom": 0.021, "relaxed_positions_of_atoms_that_moved_over_0.15_angstrom": {"N17": [9.08, 8.58, 10.3], "O34": [9.65, 4.41, 10.79], "Cu111": [9.16, 6.39, 10.21]}}, {"charge": "0", "unpaired_electrons": 1, "carriers": "some trapped elsewhere in the film", "lowest_of_the_charges_tried_at_fermi_levels": "above 3.57 eV and below 4.49 eV", "formation_energy_in_r2scan_ev": 2.82, "bonds_of_the_added_Cu": "N at 1.94, O at 2.07, O at 2.22 Å", "atoms_with_most_spin": [{"atom": "Si107", "spin": 0.64, "from_the_added_atom_angstrom": 6.0, "bonds": "N at 1.73, N at 1.76, N at 1.76 Å"}], "other_minima": [{"uncorrected_energy_over_this_in_hse06_ev": 1.21, "unpaired_electrons": 1, "carriers": "on or beside the defect"}], "unpaired_electrons_tried_in_either_method": [1], "starts": {"HSE06": 3, "r²SCAN": 24}, "largest_force_ev_per_angstrom": 0.013, "relaxed_positions_of_atoms_that_moved_over_0.15_angstrom": {"N3": [5.13, 6.82, 9.54], "N6": [7.48, 3.33, 0.52], "N15": [5.1, 2.64, 1.73], "N18": [6.5, 9.36, 8.84], "O22": [9.13, 10.35, 8.31], "O23": [9.9, 2.59, 1.58], "O30": [1.35, 8.23, 6.85], "O31": [6.98, 4.43, 9.29], "O33": [6.81, 7.26, 2.45], "O35": [1.33, 3.4, 4.93], "O41": [3.34, 6.84, 7.68], "O44": [1.62, 5.75, 6.04], "O49": [5.25, 0.17, 7.67], "O50": [7.23, 5.98, 0.22], "O52": [8.15, 7.8, 5.18], "O55": [5.45, 2.74, 4.42], "O56": [4.18, 0.63, 3.38], "O60": [8.34, 7.69, 7.88], "O62": [9.47, 0.46, 2.91], "O63": [10.46, 8.07, 6.47], "O65": [5.12, 4.39, -0.19], "O66": [11.58, 10.2, 7.52], "Si93": [6.48, 4.45, 10.87], "Si97": [2.39, 7.1, 6.45], "Si107": [6.55, 1.95, 1.01], "Cu111": [6.77, 6.51, 8.55]}}, {"charge": "−1", "unpaired_electrons": 0, "carriers": "some trapped elsewhere in the film", "lowest_of_the_charges_tried_at_fermi_levels": "above 4.49 eV", "formation_energy_in_r2scan_ev": 6.73, "correction_included_in_hse06_ev": 0.48, "bonds_of_the_added_Cu": "N at 1.93, O at 2.08, O at 2.16 Å", "trapped_pairs": [{"what": "a pair of electrons", "mainly_on": [{"atom": "Si107", "share": 0.56, "from_the_added_atom_angstrom": 6.0, "bonds": "N at 1.86, N at 1.87, N at 1.90 Å"}]}], "other_minima": [{"uncorrected_energy_over_this_in_hse06_ev": 0.7, "unpaired_electrons": 0, "carriers": "on or beside the defect"}], "unpaired_electrons_tried_in_either_method": [0], "starts": {"HSE06": 2, "r²SCAN": 25}, "largest_force_ev_per_angstrom": 0.039, "relaxed_positions_of_atoms_that_moved_over_0.15_angstrom": {"N3": [5.11, 6.85, 9.49], "N6": [7.45, 3.26, 0.54], "N11": [2.66, 10.51, 1.48], "N15": [5.09, 2.54, 1.69], "N18": [6.5, 9.38, 8.85], "O22": [9.13, 10.36, 8.31], "O23": [9.92, 2.59, 1.58], "O25": [3.84, 0.1, 10.95], "O29": [6.55, 1.84, 9.18], "O30": [1.24, 8.27, 6.68], "O31": [6.97, 4.42, 9.31], "O33": [6.83, 7.28, 2.46], "O34": [9.54, 4.18, 10.86], "O35": [1.32, 3.44, 4.9], "O39": [8.93, 7.7, 1.24], "O41": [3.11, 7.03, 7.84], "O42": [3.04, 2.72, 0.0], "O43": [8.26, 10.26, 1.33], "O44": [1.65, 5.74, 6.07], "O46": [4.14, 9.07, 10.47], "O49": [5.23, 0.19, 7.63], "O50": [7.14, 5.93, 0.25], "O52": [8.11, 7.78, 5.22], "O55": [5.47, 2.76, 4.38], "O56": [4.22, 0.61, 3.43], "O60": [8.32, 7.68, 7.92], "O62": [9.5, 0.42, 2.91], "O63": [10.39, 8.12, 6.51], "O65": [5.09, 4.34, -0.24], "O66": [11.58, 10.23, 7.55], "O67": [0.21, 5.16, 10.23], "O69": [2.36, 6.71, 10.28], "Si73": [4.12, 3.59, 0.85], "Si93": [6.46, 4.36, 10.9], "Si94": [8.96, 3.76, 0.98], "Si97": [2.35, 7.14, 6.47], "Si103": [9.02, 7.32, 6.47], "Si107": [6.53, 1.66, 0.81], "Si108": [5.39, 1.72, 3.1], "Si110": [3.78, 10.57, 2.86], "Cu111": [6.78, 6.46, 8.61]}}], "notes_on_the_results": {"warnings": ["HSE06 often shares a hole between two O in silica, as at five of our six sites of Al there, where spin resonance finds it on one."]}}